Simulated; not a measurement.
{"step": "CH3I* → CH3* + I*", "face": "Ru(0001)", "about": "Part of a network of reactions for the thermal atomic layer deposition of Ru on itself. The slab was cut from the crystal at rev-vdW-DF2's lattice (a = 2.711, c = 4.276 Å), and is 6.4 Å thick, with its lowest 50% of atoms held. In rev-vdW-DF2's tests of this slab with Cl, CO and an adatom, a finer k-mesh than the energies' moved an energy of adsorption by up to 0.01 eV (0.5%), a wider cell (where the site was the same) by 0.01 eV (0.6%), and more held layers by 0.07 eV (3.3%), where the percentages are of those energies' mean size.", "method": "Plane-wave PAW DFT in our DFT code. rev-vdW-DF2 made the structures and vibrations, from starts that learned potentials proposed, and r²SCAN+rVV10, optB88-vdW and RPBE are single points on those structures. optB88-vdW is close kin to rev-vdW-DF2, so their agreement shows little, and RPBE has no dispersion, so it binds large fragments too weakly. A star marks what is adsorbed. Each fragment is alone in its cell on a clean face, where a film that grows is crowded and rough. Energies are electronic, with no zero-point energy unless they say so. The slab is Ru64, with its lowest 32 atoms held, in a cell of 1.02 nm² by 22.5 Å, with a dipole correction. Its k-mesh is 2×2 shifted for structures and 3×3 shifted for energies, which are extrapolated from a Gaussian smearing of 0.2 eV. Each energy had a search for lower electronic states. rev-vdW-DF2's also tested for a magnet, and the other methods have spin only where it found one. Wavenumbers are with the slab held still, so by the reduced mass the stretch of a bond to one of its atoms is too low, by up to about half where that atom is much the lighter. Reactants and products are each at their lowest found, and apart, from runs that aren't among those timed here. Free molecules and solids were relaxed in rev-vdW-DF2 too, in cells and meshes of their own, and each method has one cutoff for them and the slab. Atoms count as bonded within 1.22 times the sum of their covalent radii plus 0.1 Å, and hollows of different stacking aren't told apart.", "search": "The learned potential PET-MAD began 18 scans and 40 guesses with the bonds half made, and refined the lowest, which it also tried at 24 other places. Another learned potential climbed from 32 copies of the lowest tops. DFT tried 1 of the lowest paths, and a lower one may exist. Moves between sites and conformers are taken to be faster than the step. One calculator jumped between all these structures, which is the likely cause of any warning on its trajectory's energy.", "known_errors": ["Against 15 barriers of small molecules on Ru, Rh, Ir and NiAl, derived from measurements (three are those of functionals that match molecular beams, one of them RPBE), the mean absolute error was 0.41 eV (46% of the mean size) in rev-vdW-DF2, 0.50 (55%) in r²SCAN+rVV10, 0.35 (39%) in optB88-vdW and 0.16 (18%) in RPBE. On average rev-vdW-DF2 put the 7 from the gas 0.56 eV (77%) too low, the 5 splittings on the surface 0.29 eV (31%) too low and the 3 recombinations 0.28 eV (22%) too high. In rev-vdW-DF2, 29 differences between them of over 0.2 eV (0.87 on average) were 58% off, and 86% had the right sign. So rev-vdW-DF2 missed our pass mark (0.2 eV and 25%, with differences under 50% off and 85% right in sign). RPBE met it. Trends between faces are barely tested. No measured case had a halogen, a precursor or a large ligand, or was on Mo or a silicide.", "A random 162 steps were searched again on PET-MAD alone, about three times as hard and from another seed. In rev-vdW-DF2 its top was over 0.1 eV lower (about 14% of a typical barrier) in 24, and that much higher in 11. Only 10 of the lower ones were converged saddles that lead to the products, and those were at most 0.5 eV lower.", "As a test of the program alone, VASP made r²SCAN+rVV10 single points on the same structures for 1099 steps of smaller fragments without spin. Its barriers differed from our DFT code's by a mean 0.004 eV (0.6% of their mean size), and by at most 0.03."], "outcome": "The top is a saddle that was converged on DFT's forces, with a negative curvature along its mode. DFT relaxations from its two sides gave the structures before and after it. Those could stop at 0.05 eV/Å, so either may be a shelf and no true minimum.", "top_above_the_reactants_eV": {"rev-vdW-DF2": 0.33, "r²SCAN+rVV10": 0.33, "optB88-vdW": 0.38, "RPBE": 0.54, "range": "0.21 eV, 53% of their mean size (0.05 eV without RPBE)"}, "top_above_the_free_molecule_eV": {"rev-vdW-DF2": -0.96, "r²SCAN+rVV10": -1.16, "optB88-vdW": -0.87, "RPBE": 0.08, "range": "1.24 eV, 162% of their mean size (0.29 eV without RPBE)", "signs": "differ, but only by RPBE's"}, "reaction_energy_eV": {"rev-vdW-DF2": -1.96, "r²SCAN+rVV10": -2.18, "optB88-vdW": -1.84, "RPBE": -1.63, "range": "0.55 eV, 29% of their mean size (0.34 eV without RPBE)", "signs": "agree"}, "rates": {"about": "By transition-state theory, at kT/h over the highest in free energy of the top and the two sides, with no tunnelling, diffusion or count of equivalent paths. Where two fragments meet, a constant is per site, and is to be multiplied by both coverages. The adsorbate's atoms vibrate harmonically on a rigid slab, with imaginary modes and those under 50 cm⁻¹ raised to that, which understates the entropy of what is loosely bound.", "°C": [200, 300, 400], "forward": {"rev-vdW-DF2_zero_point_change_to_the_top_eV": -0.07, "rev-vdW-DF2_prefactor_over_the_top_at_300_°C_per_s": "1.2e+12", "log10_rate_constant_per_s": {"rev-vdW-DF2": [9.3, 9.8, 10.1], "r²SCAN+rVV10": [9.4, 9.9, 10.2], "optB88-vdW": [8.8, 9.4, 9.8], "RPBE": [7.1, 8.0, 8.6], "range": [2.3, 1.9, 1.6], "range_without_RPBE": [0.6, 0.5, 0.4]}}, "backward": {"rev-vdW-DF2_zero_point_change_to_the_top_eV": 0.0, "rev-vdW-DF2_prefactor_over_the_top_at_300_°C_per_s": "2.5e+13", "log10_rate_constant_per_s": {"rev-vdW-DF2": [-11.1, -6.7, -3.7], "r²SCAN+rVV10": [-13.3, -8.6, -5.3], "optB88-vdW": [-10.2, -6.1, -3.1], "RPBE": [-9.7, -5.6, -2.8], "range": [3.6, 3.0, 2.5], "range_without_RPBE": [3.1, 2.5, 2.2]}}, "from_the_gas": {"about": "Of an ideal gas that is trapped at every collision, and then either leaves or takes this step, on 15 sites a nm².", "collisions_per_site_and_s_at_10_Pa": [6800.0, 6200.0, 5700.0], "log10_chance_per_collision": {"rev-vdW-DF2": [0.0, 0.0, 0.0], "r²SCAN+rVV10": [0.0, 0.0, 0.0], "optB88-vdW": [0.0, 0.0, 0.0], "RPBE": [-3.7, -3.5, -3.3], "range": [3.7, 3.5, 3.3], "range_without_RPBE": [0.0, 0.0, 0.0]}}}, "in_rev-vdW-DF2": {"apart": {"CH3I*": "I to 3 Ru", "CH3*": "C to 3 Ru", "I*": "I to 3 Ru"}, "along_the_path": {"before": {"eV_against_the_top_on_the_structures_mesh": -0.34, "parting_C1–I5_Å": 2.24, "bonded": "I to 3 Ru"}, "top": {"eV_against_the_top_on_the_structures_mesh": 0.0, "parting_C1–I5_Å": 2.44, "bonded": "H to 1 Ru; I to 3 Ru"}, "after": {"eV_against_the_top_on_the_structures_mesh": -2.22, "parting_C1–I5_Å": 4.2, "bonded": "C to 3 Ru; I to 3 Ru"}}, "at_the_top": {"bonds_to_the_slab_Å": {"H2–Ru(s)": [1.92], "I5–Ru(s)": [2.63, 2.63, 3.1]}, "own_bonds_Å": {"C1–H2": 1.15, "C1–H3": 1.09, "C1–H4": 1.09, "C1–I5": 2.44}, "bader_charge_e": -0.02, "bader_charges_e": {"C1": -0.24, "H2": 0.0, "H3": 0.05, "H4": 0.05, "I5": 0.12}, "work_function_eV": {"clean": 5.3, "with_it": 4.52}, "d_band_centre_of_the_bonded_atoms_when_clean_eV": -1.46, "largest_move_of_a_slab_atom_Å": 0.07, "wavenumbers_cm-1": "244i 50 80 92 139 148 232 634 719 1180 1213 1391 2354 2999 3103", "structure_Å": "C1 0.00 0.00 2.64; H2 0.74 0.40 1.86; H3 0.54 -0.74 3.23; H4 -0.37 0.86 3.20; I5 -2.08 -1.21 2.23; Ru(s) 0.13 0.07 0.06; Ru(s) -3.97 -2.30 0.03; Ru(s) -1.23 -2.31 0.00; Ru(s) -2.61 0.08 0.00"}}, "notes": ["No barrier was sought between the gas and its adsorbed state."], "run_times": ["a search for a fragment's poses with the learned potential PET-MAD (69 atoms): 150 s on 16 vCPUs (AMD EPYC).", "a search for a step's saddles with the learned potential PET-MAD (69 atoms): 981 s on 16 vCPUs (AMD EPYC).", "rev-vdW-DF2 search for a saddle and its ends in our DFT code, with the learned potential PET-MAD choosing the steps, 2 runs (69 atoms): 160 to 522 s each on 16 vCPUs (AMD EPYC).", "rev-vdW-DF2 relaxation of a slab in our DFT code (64 atoms): 29 s on 16 vCPUs (AMD EPYC).", "rev-vdW-DF2 single point on a slab in our DFT code, with a search for lower electronic states, 3 runs (64 to 69 atoms): 16 to 310 s each on 16 vCPUs (AMD EPYC).", "r²SCAN+rVV10 single point on a slab in our DFT code, with a search for lower electronic states, 2 runs (64 to 69 atoms): 130 to 203 s each on 16 vCPUs (AMD EPYC).", "optB88-vdW single point on a slab in our DFT code, with a search for lower electronic states, 2 runs (64 to 69 atoms): 32 to 63 s each on 16 vCPUs (AMD EPYC).", "RPBE single point on a slab in our DFT code, with a search for lower electronic states, 2 runs (64 to 69 atoms): 24 to 50 s each on 16 vCPUs (AMD EPYC).", "searches for saddles and their ends with a learned potential, and not DFT (69 atoms): 23 s on one shared H100.", "rev-vdW-DF2 force constants of an adsorbate by finite differences in our DFT code (69 atoms): 444 s on 16 vCPUs (AMD EPYC)."]}